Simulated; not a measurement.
{"step": "Ti(N(CH3)2)2Cl2* + Al(N(CH3)2)2* → Al(N(CH3)2)2Cl* + Ti(N(CH3)2)2Cl*", "face": "γ-TiAl(110)", "about": "Part of a network of reactions for the thermal atomic layer deposition of TiAl on itself. The slab was cut from the crystal at rev-vdW-DF2's lattice (a = 2.808, c = 4.064 Å), and is 8.4 Å thick, with its lowest 57% of atoms held and Al outermost. Its indices are those of the usual four-atom cell, whose a is √2 times that one. In rev-vdW-DF2 it had the lowest surface energy, by only 1 to 3%, of 8 endings of 5 low-index faces that aren't polar, each in its smallest cell, at chemical potentials midway between those of the film's equilibria with its two neighbouring solids. In rev-vdW-DF2's tests of this slab with Cl, CO and an adatom, a finer k-mesh than the energies' moved an energy of adsorption by up to 0.02 eV (1.3%), a wider cell (where the site was the same) by 0.02 eV (1.4%), and more held layers by 0.09 eV (6.0%), where the percentages are of those energies' mean size. The film is taken to be this form of the crystal, though it may grow in another, or be amorphous. The clean slab has no moment in rev-vdW-DF2, but r²SCAN+rVV10 has a magnetic state that is 5 meV an atom lower, which isn't used.", "method": "Plane-wave PAW DFT in our DFT code. rev-vdW-DF2 made the structures and vibrations, from starts that learned potentials proposed, and r²SCAN+rVV10, optB88-vdW and RPBE are single points on those structures. optB88-vdW is close kin to rev-vdW-DF2, so their agreement shows little, and RPBE has no dispersion, so it binds large fragments too weakly. A star marks what is adsorbed. Each fragment is alone in its cell on a clean face, where a film that grows is crowded and rough. Energies are electronic, with no zero-point energy unless they say so. The slab is Al64Ti48, with its lowest 64 atoms held, in a cell of 1.83 nm² by 27.5 Å, with a dipole correction. Its k-mesh is 2×2 shifted for structures and 2×2 shifted for energies, which are extrapolated from a Gaussian smearing of 0.2 eV. Each energy had a search for lower electronic states. rev-vdW-DF2's also tested for a magnet, and the other methods have spin only where it found one. Wavenumbers are with the slab held still, so by the reduced mass the stretch of a bond to one of its atoms is too low, by up to about half where that atom is much the lighter. Reactants and products are each at their lowest found, and apart, from runs that aren't among those timed here. For a metal complex that any cycle doses, a whole silane, H2, O2, O3 and N2O, that is only among the forms in which it lands from the gas. Atoms count as bonded within 1.22 times the sum of their covalent radii plus 0.1 Å, and hollows of different stacking aren't told apart.", "search": "The learned potential PET-MAD began 18 scans and 40 guesses with the bonds half made, and refined the lowest, which it also tried at 24 other places. Another learned potential climbed from 32 copies of the lowest tops. DFT tried 1 of the lowest paths, and a lower one may exist. Moves between sites and conformers are taken to be faster than the step. One calculator jumped between all these structures, which is the likely cause of any warning on its trajectory's energy.", "known_errors": ["Against 15 barriers of small molecules on Ru, Rh, Ir and NiAl, derived from measurements (three are those of functionals that match molecular beams, one of them RPBE), the mean absolute error was 0.41 eV (46% of the mean size) in rev-vdW-DF2, 0.50 (55%) in r²SCAN+rVV10, 0.35 (39%) in optB88-vdW and 0.16 (18%) in RPBE. On average rev-vdW-DF2 put the 7 from the gas 0.56 eV (77%) too low, the 5 splittings on the surface 0.29 eV (31%) too low and the 3 recombinations 0.28 eV (22%) too high. In rev-vdW-DF2, 29 differences between them of over 0.2 eV (0.87 on average) were 58% off, and 86% had the right sign. So rev-vdW-DF2 missed our pass mark (0.2 eV and 25%, with differences under 50% off and 85% right in sign). RPBE met it. Trends between faces are barely tested. No measured case had a halogen, a precursor or a large ligand, or was on Mo or a silicide.", "In all 26 whole reactions that were checked against tabulated enthalpies (of metal halides, carbonyls and RuO₄), all four methods put the way from the gaseous precursor to the film too far uphill, by a mean 1.6 to 1.9 eV a molecule (47% to 57% of the mean size). Their spread doesn't show this error, and how it's shared among the steps is unknown.", "A random 162 steps were searched again on PET-MAD alone, about three times as hard and from another seed. In rev-vdW-DF2 its top was over 0.1 eV lower (about 14% of a typical barrier) in 24, and that much higher in 11. Only 10 of the lower ones were converged saddles that lead to the products, and those were at most 0.5 eV lower.", "As a test of the program alone, VASP made r²SCAN+rVV10 single points on the same structures for 1099 steps of smaller fragments without spin. Its barriers differed from our DFT code's by a mean 0.004 eV (0.6% of their mean size), and by at most 0.03."], "outcome": "The top is a saddle that was converged on DFT's forces, with a negative curvature along its mode. DFT relaxations from its two sides gave the structures before and after it. Those could stop at 0.05 eV/Å, so either may be a shelf and no true minimum.", "top_above_the_reactants_eV": {"rev-vdW-DF2": 0.52, "r²SCAN+rVV10": 0.61, "optB88-vdW": 0.47, "RPBE": 0.67, "range": "0.20 eV, 35% of their mean size (0.14 eV without RPBE)"}, "reaction_energy_eV": {"rev-vdW-DF2": -0.07, "r²SCAN+rVV10": -0.11, "optB88-vdW": -0.11, "RPBE": -0.19, "range": "0.12 eV, 100% of their mean size (0.04 eV without RPBE)", "signs": "agree"}, "rates": {"about": "By transition-state theory, at kT/h over the highest in free energy of the top and the two sides, with no tunnelling, diffusion or count of equivalent paths. Where two fragments meet, a constant is per site, and is to be multiplied by both coverages. The adsorbate's atoms vibrate harmonically on a rigid slab, with imaginary modes and those under 50 cm⁻¹ raised to that, which understates the entropy of what is loosely bound.", "°C": [200, 300, 400], "forward": {"rev-vdW-DF2_zero_point_change_to_the_top_eV": -0.03, "rev-vdW-DF2_prefactor_over_the_top_at_300_°C_per_s": "8.8e+12", "log10_rate_constant_per_s": {"rev-vdW-DF2": [7.7, 8.7, 9.4], "r²SCAN+rVV10": [6.8, 7.9, 8.7], "optB88-vdW": [8.2, 9.1, 9.7], "RPBE": [6.1, 7.3, 8.2], "range": [2.1, 1.8, 1.5], "range_without_RPBE": [1.4, 1.2, 1.0]}}, "backward": {"rev-vdW-DF2_zero_point_change_to_the_top_eV": -0.02, "rev-vdW-DF2_prefactor_over_the_top_at_300_°C_per_s": "9.0e+11", "log10_rate_constant_per_s": {"rev-vdW-DF2": [5.9, 7.0, 7.8], "r²SCAN+rVV10": [4.5, 5.9, 6.8], "optB88-vdW": [6.0, 7.0, 7.8], "RPBE": [2.9, 4.5, 5.6], "range": [3.1, 2.5, 2.2], "range_without_RPBE": [1.5, 1.1, 1.0]}}}, "in_rev-vdW-DF2": {"apart": {"Ti(N(CH3)2)2Cl2*": "Ti to 4 Al and 1 Ti; N to 1 Al (×2); Cl to 1 Al (×2)", "Al(N(CH3)2)2*": "Al to 4 Al and 1 Ti; N to 1 Al (×2)", "Al(N(CH3)2)2Cl*": "Al to 4 Al and 1 Ti; N to 1 Al (×2)", "Ti(N(CH3)2)2Cl*": "Ti to 4 Al and 1 Ti; N to 1 Al (×2)"}, "along_the_path": {"before": {"eV_against_the_top_on_the_structures_mesh": -0.66, "parting_Ti1–Cl21_Å": 2.4, "forming_Cl21–Al22_Å": 4.86, "bonded": "Ti to 4 Al and 1 Ti; N to 1 Al (×4); Cl to 1 Al (×2); Al to 4 Al and 1 Ti"}, "top": {"eV_against_the_top_on_the_structures_mesh": 0.0, "parting_Ti1–Cl21_Å": 3.64, "forming_Cl21–Al22_Å": 3.49, "bonded": "Ti to 4 Al and 1 Ti; N to 1 Al (×4); Cl to 1 Al; Cl to 2 Al; Al to 4 Al and 1 Ti"}, "after": {"eV_against_the_top_on_the_structures_mesh": -0.49, "parting_Ti1–Cl21_Å": 4.7, "forming_Cl21–Al22_Å": 2.33, "bonded": "Ti to 4 Al and 1 Ti; N to 1 Al (×4); Cl to 1 Al (×2); Al to 3 Al and 1 Ti"}}, "at_the_top": {"bonds_to_the_slab_Å": {"Ti1–Ti(s)": [2.7], "Ti1–Al(s)": [2.82, 2.83, 2.86, 3.04], "N6–Al(s)": [1.99], "N15–Al(s)": [1.98], "Cl20–Al(s)": [2.5], "Cl21–Al(s)": [2.52, 2.6], "Al22–Ti(s)": [2.58], "Al22–Al(s)": [2.73, 2.75, 2.8, 2.9], "N27–Al(s)": [2.12], "N36–Al(s)": [2.11]}, "own_bonds_Å": {"Ti1–N6": 2.22, "C2–N6": 1.48, "N6–C7": 1.48, "Ti1–N15": 2.2, "C11–N15": 1.48, "N15–C16": 1.48, "Ti1–Cl20": 2.4, "Al22–N27": 1.96, "C23–N27": 1.48, "N27–C28": 1.48, "Al22–N36": 1.96, "C32–N36": 1.48, "N36–C37": 1.48}, "bader_charge_e": -2.69, "bader_charges_e": {"Ti1": 1.18, "C2": 0.3, "N6": -1.35, "C7": 0.29, "C11": 0.28, "N15": -1.36, "C16": 0.3, "Cl20": -0.74, "Cl21": -0.84, "Al22": 1.06, "C23": 0.29, "N27": -1.49, "C28": 0.29, "C32": 0.28, "N36": -1.49, "C37": 0.3}, "work_function_eV": {"clean": 4.27, "with_it": 3.53}, "d_band_centre_of_the_bonded_atoms_when_clean_eV": 1.13, "moment_of_the_cell_μB": 0.18, "largest_move_of_a_slab_atom_Å": 0.21, "wavenumbers_cm-1": "71i 61 77 83 88 97 109 113 115 119 128 137 140 152 163 168 188 189 195 197 200 204 212 220 227 238 239 244 250 258 259 275 281 284 289 292 305 319 344 361 396 397 405 420 496 500 502 531 881 884 887 892 1014 1016 1019 1020 1070 1070 1074 1074 1087 1090 1091 1095 1122 1123 1132 1134 1194 1199 1201 1203 1381 1382 1384 1385 1408 1409 1410 1411 1412 1415 1416 1419 1431 1433 1434 1435 1436 1436 1438 1439 1449 1450 1451 1454 2860 2875 2880 2883 2886 2890 2894 2896 2907 2922 2928 2933 2940 2943 2948 2949 2959 3006 3007 3015 3016 3025 3034 3046", "structure_Å": "Ti1 0.00 0.00 1.50; C2 2.90 -0.15 2.83; H3 3.01 -1.09 2.27; H4 2.54 -0.40 3.85; H5 3.90 0.32 2.93; N6 1.98 0.77 2.14; C7 1.99 2.03 2.92; H8 1.49 2.84 2.38; H9 3.03 2.35 3.10; H10 1.50 1.91 3.90; C11 -2.74 0.66 2.75; H12 -2.33 0.86 3.76; H13 -3.82 0.45 2.87; H14 -2.64 1.58 2.16; N15 -2.06 -0.47 2.11; C16 -2.42 -1.69 2.87; H17 -3.52 -1.75 2.96; H18 -1.98 -1.67 3.89; H19 -2.07 -2.59 2.36; Cl20 0.57 -2.13 2.44; Cl21 -1.00 3.45 2.11; Al22 -2.09 6.65 1.24; C23 0.40 6.44 2.93; H24 0.63 5.53 2.36; H25 -0.07 6.14 3.88; H26 1.35 6.96 3.15; N27 -0.49 7.32 2.15; C28 -0.70 8.56 2.93; H29 0.25 9.10 3.08; H30 -1.39 9.25 2.41; H31 -1.13 8.33 3.92; C32 -4.39 7.46 2.80; H33 -3.90 7.67 3.76; H34 -4.30 8.35 2.15; H35 -5.47 7.29 2.99; N36 -3.79 6.28 2.14; C37 -3.96 5.11 3.03; H38 -3.41 5.24 3.97; H39 -5.03 4.98 3.27; H40 -3.61 4.20 2.54; Ti(s) -0.02 0.09 -1.20; Al(s) 2.34 1.02 0.21; Al(s) -2.39 -0.71 0.17; Al(s) 0.07 2.63 -0.02; Al(s) -0.05 -2.42 0.04; Al(s) -2.24 4.18 -0.06; Ti(s) -2.16 6.69 -1.34; Al(s) -4.52 5.88 0.20; Al(s) 0.22 7.64 0.18; Al(s) -2.09 9.20 -0.13"}}, "notes": ["Whatever has over nine atoms other than H is in a wider cell than the rest. Each energy is taken against its own cell's clean slab."], "doubts": ["Some of these results are doubtful; see the notes after them."], "notes_on_the_results": {"doubts": ["The top has a moment, but r²SCAN+rVV10 would make the whole slab a magnet. So that method ran without spin, and its energy includes rev-vdW-DF2's change with spin, of 0.00 eV.", "The top has a moment in RPBE that differs from rev-vdW-DF2's by over 2 μB, so that energy may include the slab's own magnetism.", "The minimum just before the top, with the reactants side by side, lies 0.15 eV below them apart, so the barrier from there is that much higher."]}, "run_times": ["a search for a fragment's poses with the learned potential PET-MAD (133 atoms): 1,785 s on 16 vCPUs (AMD EPYC).", "a search for a step's saddles with the learned potential PET-MAD (152 atoms): 3,244 s on 16 vCPUs (AMD EPYC).", "rev-vdW-DF2 search for a saddle and its ends in our DFT code, with the learned potential PET-MAD choosing the steps (152 atoms): 1,820 s on 16 vCPUs (AMD EPYC).", "rev-vdW-DF2 relaxation of a slab in our DFT code (112 atoms): 58 s on 16 vCPUs (AMD EPYC).", "rev-vdW-DF2 single point on a slab in our DFT code, with a search for lower electronic states, 4 runs (112 to 152 atoms): 32 to 951 s each on 16 vCPUs (AMD EPYC, Intel Xeon).", "r²SCAN+rVV10 single point on a slab in our DFT code, with a search for lower electronic states, 2 runs (112 to 152 atoms): 96 to 145 s each on 16 vCPUs (AMD EPYC).", "optB88-vdW single point on a slab in our DFT code, with a search for lower electronic states, 2 runs (112 to 152 atoms): 53 to 982 s each on 16 vCPUs (AMD EPYC, Intel Xeon).", "RPBE single point on a slab in our DFT code, with a search for lower electronic states, 2 runs (112 to 152 atoms): 35 to 1,526 s each on 16 vCPUs (AMD EPYC).", "searches for saddles and their ends with a learned potential, and not DFT (152 atoms): 42 s on one shared H100.", "rev-vdW-DF2 force constants of an adsorbate by finite differences in our DFT code, 7 runs (152 atoms): 1,753 to 5,350 s each on 16 vCPUs (AMD EPYC, Intel Xeon)."]}